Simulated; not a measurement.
{"formula": "La4Mg3In", "space_group": "R-3m", "property": "plasma frequency and Fermi velocity", "method": {"name": "r²SCAN", "program": "The DFT code and BoltzTraP2 26.3.1", "known_error": "In our tests on 28 metals, its plasma frequencies missed the measured ones by 13% in the median and were mostly too high, most of all in the magnets Fe and FeSn, at 1.7 and 2.6 times the measured."}, "notes": ["BoltzTraP2 interpolated the bands from 663 irreducible k-points. The sums over the Fermi surface are at 300 K, without spin–orbit coupling. The plasma frequency is Drude's, unscreened. All electrons are taken to have one mean free path λ, which isn't calculated. Correlations that make electrons heavier are left out."], "values": {"plasma_frequency_eV": 2.43, "rms_fermi_velocity_1e5_m_per_s": 2.46, "resistivity_times_mean_free_path_1e-16_ohm_m2": 22.3, "lowest_plasma_frequency_eV": 2.14, "highest_plasma_frequency_eV": 2.57, "resistivity_times_mean_free_path_along_best_axis_1e-16_ohm_m2": 19.8, "resistivity_times_mean_free_path_along_worst_axis_1e-16_ohm_m2": 29.7}, "structure": {"cell": {"a": 5.609, "c": 27.525}, "sites": [["La", "6c", 0, 0, 0.1252], ["La", "6c", 0, 0, 0.3753], ["Mg", "3a", 0, 0, 0], ["Mg", "6c", 0, 0, 0.2523], ["In", "3b", 0, 0, 0.5]], "relaxed_in": "r²SCAN", "starting_structure": "a calculated one from the Alexandria database"}, "ground_state": {"method": "r²SCAN", "program": "dft", "energy_above_hull_meV_per_atom": 12, "magnetic_order": "none"}, "notes_on_the_results": {"notes": ["The plasma frequency is 2.57 eV in the ab plane and 2.14 along c, with a root mean square of 2.43. On their own k-mesh, these sums have 1.16 states per eV and atom at the Fermi level.", "The resistivity times λ is 19.8 × 10⁻¹⁶ Ω m² in the ab plane and 29.7 along c, with a harmonic mean of 22.3."]}, "run_times": {"this_property": ["r²SCAN single point with band energies (8 atoms, 196 k-points, bands at 42 k-points): 17 s on 4 vCPUs (AMD EPYC).", "r²SCAN single point with band energies, 6 runs (8 atoms, 196 k-points): from 14 s (bands at 98 k-points) to 28 s (bands at 663 k-points) on 16 vCPUs (AMD EPYC), summing to 1.8 min.", "BoltzTraP2, band interpolation and Boltzmann transport, 4 runs (8 atoms, 6 bands): from 3 s (42 irreducible k-points) to 5 s (663 irreducible k-points) on 4 vCPUs (AMD EPYC), summing to 14 s.", "Together these used 31 vCPU-minutes."]}}